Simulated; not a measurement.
{"formula": "MgSO4", "space_group": "Pnma", "property": "point defect", "of": {"defect": "Cl on O's site", "site": ["O", "4c", 0.1244, 0.25, 0.7728]}, "method": {"name": "r²SCAN supercell at one k-point, searched from several starting structures in PBEsol, corrected for its size, and set against HSE06's band edges", "program": "VASP 6.6.1, with our DFT code for the band edges and the permittivity, and pydefect 0.10.1 for the correction"}, "notes": ["Only the nearest neighbours are listed, so longer bonds may be left out.", "The remaining notes are on the crystal's structure and ground state.", "The gap in r²SCAN is typically 20 to 30% too narrow, by our tests."], "caution": "Some of these results are doubtful; see the notes after them.", "structure": {"cell": {"a": 8.611, "b": 6.66, "c": 4.756}, "sites": [["Mg", "4a", 0, 0, 0], ["S", "4c", 0.1788, 0.25, 0.476], ["O", "4c", 0.1244, 0.25, 0.7728], ["O", "4c", 0.3529, 0.25, 0.4613], ["O", "8d", 0.1249, 0.0674, 0.3367]], "relaxed_in": "r²SCAN", "starting_structure": "a measured one from the Crystallography Open Database"}, "values": {"stable_charges": null, "transition_levels": null, "formation_energy_with_fermi_level_at_valence_band_top_eV": null, "formation_energy_with_fermi_level_in_mid_gap_eV": null}, "ground_state": {"method": "r²SCAN", "program": "our DFT code", "energy_above_hull_meV_per_atom": 5, "magnetic_order": "none"}, "notes_on_the_results": {"notes": ["Charges from +1 to −1 were calculated, in a supercell of 96 atoms whose images lie 10.9 Å apart. There, at one mean-value k-point, away from Γ, VASP relaxed 13 defect structures with PBEsol, and then, with r²SCAN, the best at each charge that the defect held. A relaxation stops, often at its first step in the second functional, once it is predicted to gain under 4 meV more in the first or 8 meV in the second, and that gain is counted. One that runs out of steps may have up to 50 meV left. The size correction (after Kumagai and Oba) uses a static permittivity of 6.6 to 9.5 by axis. Of three sites it is on the one that is lowest at a charge of +1, by 0.40 and 0.54 eV in PBEsol. Its other charges were started only there, and on another site its levels may differ.", "The band edges are HSE06's, by our DFT code, 7.8 eV apart. Aligned by the mean electrostatic potential, HSE06's valence-band top lies 0.87 eV below r²SCAN's, and its conduction-band bottom 0.37 eV above r²SCAN's, whose gap is 6.59 eV with the supercell's settings. Unless it is said below, a deep level stays put while those edges move, so its depth changes by that edge's shift.", "The defect's levels aren't settled, since at a charge of −1 a run didn't finish or didn't settle.", "The study goes on without counting those runs of the defect, so none of the numbers below is settled. As the Fermi level rises through the gap, the defect's charge goes from +1 to 0, then −1. (+1/0) isn't settled: it comes out 3.24 eV above the valence-band top and 4.60 eV below the conduction-band bottom, but would move towards the trapped hole's level by as much as that one is too deep. The crossing (+1/−1) doesn't depend on that, and lies 3.73 eV above the valence-band top. (0/−1) lies 4.22 eV above the valence-band top and 3.62 eV below the conduction-band bottom: its hole traps itself on and around one S (one with 3 O neighbours). That comes from the closed shell's own orbital, counted from the band edge, which avoids the self-interaction that spreads such a carrier. This level moves with that edge, so HSE06's shift is no part of its depth. In our tests a carrier that spreads this far over its neighbours came out 0.2 to 0.3 eV too deep in a cell of the usual size.", "At a charge of +1, it has 1 S at 2.01 Å and 2 Mg at 2.67 Å, where O had 1 S at 1.49 Å and 2 Mg at 2.26 Å, and lies 0.5 Å off the site. At a charge of −1, it has 2 Mg at 2.33 Å and 1 O at 2.82 Å, where O had 1 S at 1.49 Å, 2 Mg at 2.26 Å and 1 O at 2.46 Å (of which 1 S is now 3.20 Å away), and lies 0.3 Å off the site, and one S atom has moved 1.6 Å away from the defect's site. At a charge of 0 the defect has the trapped hole. 37% of its orbital is on one S, with 56% in all on three O nearby. The S's 3 bonds to O, of 1.52 to 1.56 Å, shorten by 0.06 Å. The S moves 0.22 Å relative to those neighbours.", "Formation energy, not settled: 2.29 eV with the Fermi level in mid-gap (−0.95 eV at the valence-band top and −1.33 eV at the conduction-band bottom), under the conditions of growth that favour the defect most, with chemical potentials, counted from the elements at 0 K, of −1.20 eV for Cl and −2.15 eV for O, in equilibrium with Cl₂ gas at 1000 K and 1 bar, elemental S and solid MgCl₂ from the Materials Project. Where the energy is below zero, the defect would form until it had moved the Fermi level.", "At a charge of 0 the defect can capture an electron from the conduction-band bottom, which frees 3.62 eV. Its luminescence isn't settled, since its levels aren't, so these numbers are only for information. The atoms then move, by 2.6 amu^½ Å in mass-weighted distance, and give 1.70 eV to phonons, so the emission peaks at 1.93 eV. Of that relaxation, 0.43 eV is the correction for the cell's size, mostly for the ions' polarisation beyond it. The motion and its forces are only those within the cell. By the forces that set off that motion, the phonons' mean energy is 98 meV, and so the Huang–Rhys factor is 17. That makes the band 0.96 eV wide at half its height in the cold, and 0.98 eV at 300 K. The two states' parabolas cross 0.55 eV up, which is the classical barrier to capture without light. Any error in HSE06's gap passes into these energies.", "At a charge of −1 at least one starting structure didn't settle, or rearranged the whole cell, and is left out.", "The remaining notes are on the crystal's structure and ground state.", "The crystal lies 5 meV per atom above another structure of this formula, a measured one (COD 2300128) in space group Cmcm."], "on_the_method": {"known_error": "Twenty donors' levels were 0.15 eV from measured ones on average, but the seven deeper than 0.1 eV were 0.4 off and the worst 1.4; formation energies were 0.5 eV off for Schottky and Frenkel pairs, nearly all in halides, and a like calculation of neutral oxygen vacancies was 0.8 eV off."}}, "run_times": {"this_property": ["Our DFT code, r²SCAN single point (24 atoms, 36 k-points): 7 s on 4 vCPUs (Intel Xeon).", "Our DFT code, HSE06 single point with band energies (24 atoms, 24 k-points, bands at 2 k-points): 49 s on 16 vCPUs (Intel Xeon).", "Our DFT code, r²SCAN single point with band energies (24 atoms, 90 k-points, bands at 4 k-points): 18 s on 4 vCPUs (Intel Xeon).", "Our DFT code, r²SCAN DFPT Γ-point phonons, permittivity and Born charges with their ground state (24 atoms, 36 k-points, further k-points of its own for the field's response): 1.9 min on 4 vCPUs (Intel Xeon 6975P-C).", "pydefect, finite-size charge corrections, 18 runs: 2 to 3 s each on 4 vCPUs (AMD EPYC), summing to 41 s.", "Its runs, timed or not, include those on the perfect crystal, and any on an element, but not those behind its hull of competing phases."]}}